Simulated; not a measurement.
{"series": "Permittivity and gap: perovskite SrMO₃ with 4 Ca for Sr in 8 formula units, with its cations in a quasi-random order, stress-free", "what_changes": "M", "about": "These values are gathered from the members' own records, and the series may have further members that aren't given here. A pair of members is compared in the methods that have both. The methods disagree on it if two put it in opposite orders, each by more than any stated margin, and it's otherwise too close to tell if one is within that margin. Signs are counted likewise. A percentage is null where the mean size is within the margin. Agreement between methods doesn't show that they're right.", "quantities": [{"quantity": "1000 over the mean static permittivity", "methods_and_checks": [{"for": ["Hf", "Zr"], "about": "DFT in VASP at 0 K, in small ordered cells, from structures that the learned potential PET-MAD proposed. Each functional has its own relaxations. A ferroelectric cell's permittivity is that of one frozen domain. So a dopant or strain that makes it more polar can lower it here, and yet raise it at room temperature, by bringing the Curie point nearer. No such permittivity has a check against measurements. Of the checks against measurements that bear on such cells, r²SCAN+rVV10 passed 2 and missed 1, as the members' records say. It missed the check of changes with doping and alloying. A doped cell is one arrangement in one shape of cell, either of which can decide the sign of a change."}, {"for": ["Ti"], "about": "DFT in VASP at 0 K, in small ordered cells, from structures that the learned potential PET-MAD proposed. Each functional has its own relaxations. A ferroelectric cell's permittivity is that of one frozen domain. So a dopant or strain that makes it more polar can lower it here, and yet raise it at room temperature, by bringing the Curie point nearer. No such permittivity has a check against measurements. Of the checks against measurements that bear on such cells, r²SCAN+rVV10 passed 2 and missed 3, as the members' records say. It missed the check of changes with doping and alloying. A doped cell is one arrangement in one shape of cell, either of which can decide the sign of a change. Undoped SrTiO₃ is slightly ferroelectric here in r²SCAN+rVV10 and PBEsol, but not in the LDA, so a change that undoes this can raise its permittivity. The real crystal isn't polar even when cold, because of its ions' quantum motion, which is left out here."}], "members": [{"member": "Hf", "note": "As the cell repeats, its added Ca atoms form an endless network of sites under 4 Å apart. By formal charges, its ions' shifts give a polarisation in µC/cm² of 2 in r²SCAN+rVV10, 1.8 in PBEsol and 2 in the LDA. Its own record lists a doubt.", "r²SCAN+rVV10": 36.1, "PBEsol": 32.4, "LDA": 34.8}, {"member": "Ti", "note": "As the cell repeats, its added Ca atoms form an endless network of sites under 4 Å apart. Its own record lists a doubt."}, {"member": "Zr", "note": "As the cell repeats, its added Ca atoms form an endless network of sites under 4 Å apart. By formal charges, its ions' shifts give a polarisation in µC/cm² of 2 in r²SCAN+rVV10, 1.8 in PBEsol and 1.9 in the LDA. Its own record lists a doubt.", "r²SCAN+rVV10": 28.2, "PBEsol": 25.5, "LDA": 28.4}]}, {"quantity": "the permittivity between fields of ±1 MV/cm along the most polarisable axis", "methods_and_checks": [{"for": ["Hf", "Zr"], "about": "DFT in VASP at 0 K, in small ordered cells, from structures that the learned potential PET-MAD proposed. Each functional has its own relaxations. For such cells it has no check against measurements. A doped cell is one arrangement in one shape of cell, either of which can decide the sign of a change."}, {"for": ["Ti"], "about": "DFT in VASP at 0 K, in small ordered cells, from structures that the learned potential PET-MAD proposed. Each functional has its own relaxations. Of the checks against measurements that bear on such cells, r²SCAN+rVV10 passed none and missed 1, as the members' records say. A doped cell is one arrangement in one shape of cell, either of which can decide the sign of a change."}], "members": [{"member": "Hf", "note": "As the cell repeats, its added Ca atoms form an endless network of sites under 4 Å apart. Its own record lists a doubt.", "r²SCAN+rVV10": 32.1, "PBEsol": 36.8, "LDA": 34.5}, {"member": "Ti", "note": "As the cell repeats, its added Ca atoms form an endless network of sites under 4 Å apart. Its own record lists a doubt."}, {"member": "Zr", "note": "As the cell repeats, its added Ca atoms form an endless network of sites under 4 Å apart. Its own record lists a doubt.", "r²SCAN+rVV10": 42.8, "PBEsol": 49.0, "LDA": 45.3}]}, {"quantity": "the gap, in eV", "methods_and_checks": ["DFT in VASP at 0 K, in small ordered cells, from structures that the learned potential PET-MAD proposed. Each functional has its own relaxations, but for the hybrids and any G₀W₀, which are on the r²SCAN+rVV10 structures. Of the checks against measurements that bear on such cells, HSE06 passed 1 and missed none, as the members' records say. A doped cell is one arrangement in one shape of cell, either of which can decide the sign of a change."], "members": [{"member": "Hf", "note": "As the cell repeats, its added Ca atoms form an endless network of sites under 4 Å apart. Its own record lists a doubt.", "r²SCAN+rVV10": 4.89, "PBEsol": 4.3, "LDA": 4.27, "HSE06": 6.0, "dielectric-dependent hybrid": 6.52}, {"member": "Ti", "note": "As the cell repeats, its added Ca atoms form an endless network of sites under 4 Å apart. Its own record lists a doubt.", "r²SCAN+rVV10": 2.46, "PBEsol": 2.07, "LDA": 2.09, "HSE06": 3.61, "dielectric-dependent hybrid": 3.61}, {"member": "Zr", "note": "As the cell repeats, its added Ca atoms form an endless network of sites under 4 Å apart. Its own record lists a doubt.", "r²SCAN+rVV10": 4.45, "PBEsol": 3.89, "LDA": 3.92, "HSE06": 5.54, "dielectric-dependent hybrid": 5.95}], "agreement": {"margin": 0.02, "all methods": {"on_each_member's_sign": {"agree": 3, "disagree": 0}, "on_each_pair's_order": {"agree": 3, "disagree": 0}}, "PBEsol against r²SCAN+rVV10": {"on_each_member's_sign": {"agree": 3, "disagree": 0}, "on_each_pair's_order": {"agree": 3, "disagree": 0}, "mean_difference": -0.513, "mean_absolute_difference_as_percent_of_the_mean_size": 13.1, "mean_absolute_difference_in_changes_between_members_as_percent_of_their_mean_size": 8.2}, "LDA against r²SCAN+rVV10": {"on_each_member's_sign": {"agree": 3, "disagree": 0}, "on_each_pair's_order": {"agree": 3, "disagree": 0}, "mean_difference": -0.507, "mean_absolute_difference_as_percent_of_the_mean_size": 12.9, "mean_absolute_difference_in_changes_between_members_as_percent_of_their_mean_size": 10.3}, "HSE06 against r²SCAN+rVV10": {"on_each_member's_sign": {"agree": 3, "disagree": 0}, "on_each_pair's_order": {"agree": 3, "disagree": 0}, "mean_difference": 1.12, "mean_absolute_difference_as_percent_of_the_mean_size": 28.4, "mean_absolute_difference_in_changes_between_members_as_percent_of_their_mean_size": 2.5}, "dielectric-dependent hybrid against r²SCAN+rVV10": {"on_each_member's_sign": {"agree": 3, "disagree": 0}, "on_each_pair's_order": {"agree": 3, "disagree": 0}, "mean_difference": 1.43, "mean_absolute_difference_as_percent_of_the_mean_size": 36.3, "mean_absolute_difference_in_changes_between_members_as_percent_of_their_mean_size": 19.8}}}]}